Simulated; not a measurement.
{"material": "amorphous SiO₂/largely crystalline HfO₂ with an oxide layer of 75% Y and 25% Lu", "family": "dipole layers between amorphous silica and largely crystalline hafnia", "design": {"dopant": "Y", "codopant": "Lu", "share": 25}, "added_cations_1e14_per_cm2": {"Lu": 1.81, "Y": 5.44}, "method": "Learned potentials made this structure. NEP89 quenched the two films, and PET-MAD relaxed them, and then, with every mass set to 25 u, melted the middle of the stack at 5000 K, held it at 3200 K for 4.5 ps, cooled it to 1400 K in 9 ps and then to 100 K, and relaxed it. r²SCAN at 500 eV (PAW, Γ point, dipole correction) then relaxed it for up to 12 steps, towards 0.12 eV/Å. Atoms tagged 0 stayed where the potentials put them, and those tagged 2 moved as one body. The undoped stacks' and crystalline oxides' values were calculated beforehand in the DFT code, with the same PAW files. A threshold shift is the vacuum step of a blank, which is the same stack with a layer of HfO₂, less this stack's.", "check_against_measurements": "This method missed its check: for six elements, differences between mean shifts were 0.32 V off, where 0.25 was allowed and predicting no change gives 0.44. That supports a large change's direction, and not its size. The other quantities are unchecked. No measured shift was compared for Lu. Measured with Y alone, in other stacks: −0.14 V for 0.1 nm of its oxide, and −0.22 V for 0.7 nm (Zheng et al., IEEE Transactions on Electron Devices, 2022).", "limits": "There is no silicon channel, gate metal or fixed charge, and the layer was put at the interface by hand. The potentials have no explicit long-range electrostatics. PET-MAD's energies favour large dipoles more than r²SCAN's do, so it probably exaggerates differences between layers. The slab's free faces can set its gap. The melt's height is fixed by an assumed volume for each oxide, which the added thickness mostly repeats.", "note": "This is one small glass. Its step scatters from glass to glass by 0.6 to 1.2 V, depending on the layer, so only the mean of many is a prediction. A state's shares are as the DFT code divides it among the atoms, and another division would give other shares.", "zero_of_the_shifts": "The blank only adds HfO₂ to HfO₂, which should shift nothing, yet its vacuum step lies 0.26 ± 0.05 V from that of the stack with no layer, for an unknown cause. So the zero of these shifts is unsure by about that much, and those from the blank were mostly more negative than the measured ones.", "threshold_shift_of_all_cells_V": {"mean": -0.288, "standard_error": 0.077, "cells": 128, "mean_from_the_stack_with_no_layer": -0.024}, "r2SCAN": {"vacuum_step_hafnia_less_silica_eV": -0.028, "slab_gap_eV": 3.878, "highest_filled_state_shares": {"Si": 0.0, "O": 0.96, "Hf": 0.04, "Y": 0.0, "Lu": 0.0}, "lowest_empty_state_shares": {"Si": 0.22, "O": 0.63, "Hf": 0.05, "Y": 0.09, "Lu": 0.0}, "threshold_shift_V": -0.824, "largest_force_left_eV_per_angstrom": 0.104, "dopants": {"Lu": {"effective_coordination_number": 5.46, "oxygen_bond_angstrom": 2.228, "share_of_its_oxygens_on_Si": 0.0, "share_of_its_oxygens_on_Hf": 0.92}, "Y": {"effective_coordination_number": 5.79, "oxygen_bond_angstrom": 2.306, "share_of_its_oxygens_on_Si": 0.5, "share_of_its_oxygens_on_Hf": 0.58}}, "Si_O_Si_bridges": 43, "oxygens_on_one_Si": 10, "O_O_bonds": 0}, "structure_from_the_learned_potentials": {"cell_angstrom": [10.5, 10.5, 29.0], "elements": "Si O Si O O O O O O Si O O O O Si Si O Si O Si O O O O Si O Si Si O O Si O O Si Si Si O O O Si O Si O O O Si Si Si Si O O O O O O O O O O O Si Si O O Si O O Si O O O O O O O Hf Hf O O Hf O O O Hf O O Hf O Hf O O Hf O Hf O O Hf Hf O O Hf O O Hf O O O O Hf Hf Hf O O O O O Hf O Hf O O O O O O O O Hf Hf O O O Hf Hf Hf O O O O O O Hf Hf O O O Y Y Y Y Lu O O Y Y O O O O O O O O Lu", "tags": "00010100001101010001111001111001111101100101001000011001000111011110001111212111112121212121211111221211212122221112212222211211122122121222122211111111111111111111", "positions_angstrom": [[9.522, 5.212, 6.335], [1.116, 10.161, 7.546], [8.882, 2.516, 6.329], [2.463, 9.635, 11.634], [2.77, 6.05, 5.503], [8.724, 5.043, 12.501], [8.828, 3.955, 5.552], [6.67, 3.954, 8.901], [2.35, 8.626, 5.621], [1.227, 9.735, 5.956], [8.969, 0.359, 15.262], [0.548, 9.462, 14.413], [7.623, 1.512, 6.062], [4.05, 8.105, 10.087], [9.323, 7.994, 6.275], [3.468, 4.416, 9.04], [2.025, 3.406, 5.24], [4.542, 7.228, 8.786], [2.175, 1.933, 7.291], [2.935, 0.592, 11.077], [8.822, 1.169, 10.466], [0.764, 1.939, 9.381], [2.089, 1.921, 11.526], [5.944, 7.46, 7.967], [6.15, 8.318, 6.587], [5.072, 6.132, 13.59], [9.7, 10.269, 13.921], [10.353, 7.84, 9.384], [2.874, 0.454, 9.455], [8.635, 5.38, 7.703], [1.447, 2.0, 5.834], [7.233, 9.656, 10.607], [6.294, 2.287, 10.852], [7.22, 9.649, 12.226], [9.613, 5.158, 11.19], [1.298, 2.971, 10.549], [1.71, 0.561, 5.113], [4.279, 3.064, 9.399], [6.088, 8.574, 12.618], [3.375, 7.465, 6.071], [9.518, 6.581, 5.493], [5.64, 1.738, 12.257], [7.717, 8.217, 6.167], [4.41, 5.693, 9.336], [3.365, 7.484, 7.697], [2.111, 4.739, 6.217], [2.582, 8.117, 10.884], [8.258, 4.146, 8.678], [6.875, 0.624, 7.228], [3.033, 4.495, 7.512], [9.944, 7.774, 7.781], [6.435, 7.728, 15.002], [9.95, 6.506, 10.337], [5.924, 9.937, 6.68], [8.842, 2.826, 7.926], [9.63, 9.193, 9.875], [4.935, 7.755, 5.616], [0.576, 4.932, 6.715], [10.242, 9.147, 5.587], [1.432, 8.013, 9.713], [8.464, 10.318, 9.707], [5.826, 2.668, 9.33], [5.98, 1.523, 8.22], [8.67, 9.429, 12.954], [5.375, 7.732, 13.812], [8.799, 4.193, 10.157], [6.798, 0.669, 12.801], [1.67, 0.915, 8.443], [10.326, 1.927, 5.957], [8.086, 10.448, 8.073], [2.147, 4.22, 9.956], [2.388, 7.011, 12.017], [8.819, 2.342, 16.945], [2.432, 3.567, 18.107], [1.454, 4.713, 23.882], [8.341, 10.435, 18.475], [8.459, 6.158, 22.352], [8.698, 8.342, 18.734], [6.3, 6.964, 17.983], [10.194, 7.066, 19.6], [10.316, 10.402, 17.877], [1.687, 1.023, 20.125], [6.702, 2.322, 21.876], [10.102, 2.221, 15.321], [1.447, 2.27, 23.82], [10.294, 5.613, 18.194], [3.203, 3.565, 23.459], [1.492, 6.32, 20.261], [6.704, 3.572, 23.463], [1.611, 1.699, 15.266], [4.957, 9.964, 23.879], [1.758, 10.265, 18.543], [10.201, 7.565, 21.861], [3.19, 7.233, 19.615], [8.259, 1.118, 20.098], [1.048, 8.206, 18.491], [7.518, 7.784, 16.577], [6.636, 2.459, 19.754], [6.707, 10.292, 22.066], [8.46, 9.97, 23.877], [8.871, 4.352, 17.363], [3.207, 5.036, 22.067], [3.359, 6.105, 17.979], [6.862, 7.591, 19.803], [10.204, 10.291, 22.055], [2.799, 4.607, 15.462], [3.202, 2.315, 21.871], [9.319, 7.866, 15.95], [4.957, 0.907, 22.357], [10.207, 8.819, 23.445], [1.455, 0.904, 22.344], [10.196, 2.319, 21.865], [4.922, 1.166, 20.167], [4.89, 3.619, 19.481], [8.278, 2.938, 14.379], [8.455, 2.277, 23.828], [4.957, 6.155, 22.355], [7.403, 4.066, 18.758], [3.208, 8.818, 23.449], [6.717, 7.57, 21.87], [3.21, 7.564, 21.866], [3.209, 10.288, 22.058], [4.951, 4.716, 23.887], [3.454, 9.126, 19.122], [6.582, 9.488, 19.488], [1.456, 7.522, 23.814], [6.596, 1.391, 18.038], [1.696, 5.162, 17.035], [0.577, 8.514, 16.359], [8.467, 7.526, 23.827], [6.706, 5.043, 22.073], [1.535, 6.893, 15.801], [8.455, 0.911, 22.35], [1.456, 6.15, 22.348], [3.233, 2.407, 19.678], [4.95, 2.273, 23.833], [8.418, 6.329, 20.269], [4.962, 7.523, 23.825], [8.456, 4.72, 23.884], [10.206, 5.037, 22.063], [5.019, 6.552, 20.196], [6.712, 8.82, 23.455], [10.202, 3.566, 23.455], [1.458, 9.964, 23.87], [5.622, 2.91, 13.319], [2.243, 9.713, 16.579], [2.838, 6.351, 14.026], [8.723, 2.534, 12.114], [6.861, 1.432, 15.749], [6.684, 4.619, 14.408], [5.424, 4.992, 17.946], [5.588, 3.646, 16.176], [10.112, 1.232, 13.267], [3.457, 2.603, 16.207], [2.816, 10.323, 14.634], [7.051, 9.755, 16.902], [0.228, 3.827, 11.479], [0.087, 4.051, 16.139], [3.311, 1.154, 18.065], [4.332, 0.849, 11.887], [4.641, 0.816, 15.545], [7.733, 5.489, 16.244], [3.914, 8.344, 14.207], [5.082, 10.335, 18.248]]}, "structure_after_r2SCAN": {"cell_angstrom": [10.5, 10.5, 29.0], "elements": "Si O Si O O O O O O Si O O O O Si Si O Si O Si O O O O Si O Si Si O O Si O O Si Si Si O O O Si O Si O O O Si Si Si Si O O O O O O O O O O O Si Si O O Si O O Si O O O O O O O Hf Hf O O Hf O O O Hf O O Hf O Hf O O Hf O Hf O O Hf Hf O O Hf O O Hf O O O O Hf Hf Hf O O O O O Hf O Hf O O O O O O O O Hf Hf O O O Hf Hf Hf O O O O O O Hf Hf O O O Y Y Y Y Lu O O Y Y O O O O O O O O Lu", "tags": "00010100001101010001111001111001111101100101001000011001000111011110001111212111112121212121211111221211212122221112212222211211122122121222122211111111111111111111", "positions_angstrom": [[9.522, 5.212, 6.335], [1.116, 10.161, 7.546], [8.882, 2.516, 6.329], [2.493, 9.647, 11.595], [2.77, 6.05, 5.503], [8.724, 5.077, 12.471], [8.828, 3.955, 5.552], [6.67, 3.954, 8.901], [2.35, 8.626, 5.621], [1.227, 9.735, 5.956], [9.106, 0.184, 14.951], [0.735, 9.351, 14.052], [7.623, 1.512, 6.062], [4.07, 8.142, 10.056], [9.323, 7.994, 6.275], [3.479, 4.423, 9.038], [2.025, 3.406, 5.24], [4.542, 7.228, 8.786], [2.175, 1.933, 7.291], [2.974, 0.606, 11.034], [8.832, 1.162, 10.389], [0.781, 1.947, 9.384], [2.179, 1.962, 11.485], [5.944, 7.46, 7.967], [6.15, 8.318, 6.587], [5.096, 5.87, 13.104], [9.856, 10.11, 13.618], [10.378, 7.852, 9.372], [2.9, 0.457, 9.418], [8.635, 5.38, 7.703], [1.447, 2.0, 5.834], [7.24, 9.595, 10.46], [6.325, 2.189, 10.786], [7.315, 9.482, 12.069], [9.636, 5.176, 11.179], [1.328, 2.987, 10.539], [1.71, 0.561, 5.113], [4.287, 3.073, 9.396], [6.247, 8.358, 12.437], [3.375, 7.465, 6.071], [9.518, 6.581, 5.493], [5.748, 1.592, 12.191], [7.717, 8.217, 6.167], [4.415, 5.7, 9.334], [3.365, 7.484, 7.697], [2.111, 4.739, 6.217], [2.585, 8.139, 10.81], [8.258, 4.146, 8.678], [6.875, 0.624, 7.228], [3.033, 4.495, 7.512], [9.944, 7.774, 7.781], [6.65, 7.038, 14.608], [9.988, 6.523, 10.326], [5.924, 9.937, 6.68], [8.842, 2.826, 7.926], [9.688, 9.22, 9.845], [4.935, 7.755, 5.616], [0.576, 4.932, 6.715], [10.242, 9.147, 5.587], [1.46, 8.064, 9.622], [8.492, 10.304, 9.663], [5.83, 2.663, 9.32], [5.98, 1.523, 8.22], [8.807, 9.272, 12.668], [5.518, 7.386, 13.513], [8.832, 4.21, 10.139], [6.87, 0.472, 12.691], [1.67, 0.915, 8.443], [10.326, 1.927, 5.957], [8.086, 10.448, 8.073], [2.156, 4.246, 9.947], [2.338, 6.996, 11.869], [9.173, 1.995, 16.802], [2.637, 3.37, 17.702], [1.676, 4.55, 23.37], [8.574, 10.406, 17.824], [8.681, 5.995, 21.84], [8.941, 8.153, 18.053], [6.485, 6.847, 17.509], [10.421, 6.926, 19.152], [10.616, 10.169, 17.274], [1.905, 0.834, 19.633], [6.924, 2.16, 21.364], [10.369, 1.958, 15.109], [1.669, 2.107, 23.308], [10.519, 5.402, 17.822], [3.424, 3.403, 22.947], [1.711, 6.125, 19.767], [6.926, 3.41, 22.951], [1.845, 1.471, 14.943], [5.179, 9.801, 23.367], [2.047, 10.08, 18.064], [10.422, 7.402, 21.349], [3.397, 7.076, 19.14], [8.498, 0.924, 19.539], [1.305, 8.061, 18.132], [7.801, 7.594, 16.137], [6.822, 2.218, 19.267], [6.929, 10.129, 21.554], [8.681, 9.807, 23.365], [9.13, 4.098, 17.087], [3.429, 4.874, 21.555], [3.578, 5.905, 17.539], [7.08, 7.497, 19.29], [10.425, 10.129, 21.543], [2.901, 4.405, 15.066], [3.423, 2.152, 21.359], [9.505, 7.75, 15.268], [5.179, 0.744, 21.845], [10.428, 8.656, 22.933], [1.676, 0.741, 21.832], [10.417, 2.156, 21.353], [5.143, 0.957, 19.67], [5.097, 3.422, 19.069], [8.49, 2.816, 14.229], [8.677, 2.114, 23.316], [5.179, 5.992, 21.843], [7.607, 3.865, 18.398], [3.43, 8.655, 22.937], [6.939, 7.408, 21.358], [3.432, 7.401, 21.354], [3.43, 10.125, 21.546], [5.173, 4.553, 23.375], [3.734, 8.951, 18.632], [6.881, 9.381, 18.894], [1.678, 7.359, 23.302], [6.784, 1.216, 17.488], [1.875, 4.979, 16.688], [0.684, 8.397, 15.987], [8.688, 7.364, 23.315], [6.928, 4.88, 21.561], [1.645, 6.707, 15.521], [8.676, 0.748, 21.838], [1.678, 5.987, 21.836], [3.467, 2.203, 19.213], [5.171, 2.11, 23.32], [8.621, 6.232, 19.755], [5.184, 7.36, 23.313], [8.678, 4.558, 23.372], [10.427, 4.874, 21.551], [5.25, 6.396, 19.692], [6.934, 8.657, 22.943], [10.424, 3.404, 22.943], [1.679, 9.801, 23.358], [5.899, 2.73, 13.27], [2.489, 9.419, 16.135], [2.921, 6.171, 13.77], [8.806, 2.482, 12.055], [6.976, 1.354, 15.234], [6.926, 4.662, 14.19], [5.634, 4.87, 17.62], [5.766, 3.576, 15.861], [10.243, 1.095, 12.986], [3.678, 2.468, 15.796], [3.029, 10.106, 14.246], [7.166, 9.516, 16.288], [0.257, 3.847, 11.465], [0.284, 3.801, 15.806], [3.554, 0.966, 17.572], [4.375, 0.793, 11.853], [4.828, 0.656, 15.104], [8.087, 5.305, 15.986], [4.147, 8.085, 14.023], [5.316, 10.097, 17.622]]}, "run_times": ["melt and quench of 2 cells with the learned potential PET-MAD, 64 runs (164 atoms): 2,551 to 5,134 s each on 4 vCPUs (AMD EPYC, Intel Xeon).", "r²SCAN relaxation, 128 runs (164 atoms): 140 to 786 s each on 16 vCPUs (AMD EPYC, Intel Xeon).", "HSE06 single point, 4 runs (164 atoms): 558 to 772 s each on 16 vCPUs (AMD EPYC)."]}